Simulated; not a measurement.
{"formula": "CsCdInI4", "space_group": "P2_1/m", "property": "Bader charges", "method": {"name": "r²SCAN+rVV10, with Bader's analysis of the density", "program": "our DFT code", "known_error": "In our tests on over 100 crystals, our DFT code's and VASP's mean charges of an element differed by 0.01 e in the median, and by about 0.3 e at most, in perchlorates, where our DFT code's match a calculation with all the electrons."}, "notes": ["A Bader charge is not an oxidation state: in a salt it's usually smaller, and in an alloy it also counts how the atoms share the space.", "Our own script averages the atoms' charges, and gives any maximum of the density on a bond between two like atoms of a non-metal or metalloid to those atoms.", "The values leave out spin–orbit coupling.", "The remaining notes are on the crystal's structure and ground state.", "The gap of a halide in r²SCAN+rVV10 is typically 25 to 35% too narrow, by our tests."], "caution": "The crystal's structure or ground state is in some doubt; see the notes after the results.", "values": {"mean_charges_e": {"Cs": 0.84, "Cd": 0.79, "In": 0.65, "I": -0.57}, "mean_basin_volumes_Å3": {"Cs": 42.0, "Cd": 21.4, "In": 33.6, "I": 51.5}}, "structure": {"cell": {"a": 7.042, "b": 8.302, "c": 11.287, "beta": 113.25}, "sites": [["Cs", "2e", 0.2653, 0.25, 0.0714], ["Cd", "2e", 0.8011, 0.25, 0.6946], ["In", "2e", 0.1595, 0.25, 0.5061], ["I", "2e", 0.5716, 0.25, 0.4306], ["I", "2e", 0.6256, 0.25, 0.8741], ["I", "4f", 0.0631, 0.5183, 0.7533]], "relaxed_in": "r²SCAN+rVV10", "starting_structure": "a calculated one from the Alexandria database"}, "ground_state": {"method": "r²SCAN+rVV10", "program": "our DFT code", "energy_above_hull_meV_per_atom": 28, "magnetic_order": "none"}, "notes_on_the_results": {"notes": ["The remaining notes are on the crystal's structure and ground state.", "The crystal's relaxation moved far from the starting structure."]}, "run_times": {"this_property": ["Our DFT code, r²SCAN+rVV10 single point with Bader charges (14 atoms, 72 k-points): 28 s on 16 vCPUs (Intel Xeon)."]}}